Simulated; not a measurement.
{"formula": "NiCu", "space_group": "R-3m", "property": "magnetic moments under pressure", "method": {"name": "r²SCAN, from cells of slightly less and more volume with the shape and atoms relaxed, at 0 K", "program": "dft", "known_error": "In our tests of r²SCAN on three strongly magnetic metals, the net moment's fall with pressure was within 12% of the measured one in two of them, but three times too small in YFe₂, and in 29 crystals whose d ln m/d ln V was 1 or more, another meta-GGA found no magnetic order in half, and typically differed by a factor of two in the rest."}, "caution": "The crystal's structure or ground state is in some doubt; see the notes after the results.", "structure": {"cell": {"a": 2.481, "c": 12.243}, "sites": [["Ni", "3a", 0, 0, 0], ["Cu", "3b", 0, 0, 0.5]], "relaxed_in": "r²SCAN", "starting_structure": "a calculated one from the Materials Project"}, "values": {"log_moment_slope_with_log_volume": 2.57, "hydrostatic_bulk_modulus_GPa": 193}, "ground_state": {"method": "r²SCAN", "program": "dft", "energy_above_hull_meV_per_atom": 39, "magnetic_order": "antiferromagnetic", "kind_of_order_is_decided_in_this_method": false}, "notes_on_the_results": {"notes": ["With 2% less and more volume (steps of 0.02 in ln V), and the shape and atoms relaxed, in the same magnetic order, the pressure changes by +4.04 and −3.66 GPa, which is a bulk modulus of 193 GPa. Each 1% of volume changes a by 0.33% and c by 0.34%.", "The integral of the spin density's size, which is 0.26 μB per atom, changes by −5.32% when squeezed and by +4.96% when stretched, so d ln m/d ln V is 2.57.", "The remaining notes are on the crystal's structure and ground state.", "The magnetic order is undecided, since the lowest states are too close to rank with confidence. DFT often gives a metal weak moments that the real one lacks, so this one's may not be real."]}, "run_times": {"this_property": ["r²SCAN relaxation in a fixed cell, 5 runs (4 atoms, 5,488 k-points, spin-polarised, 1 step): 16 to 19 s each on 16 vCPUs (AMD EPYC), summing to 83 s."]}}